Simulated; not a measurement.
{"formula": "Nb4MoSn2Si", "space_group": "I4/mcm", "property": "Bader charges", "method": {"name": "r²SCAN, with Bader's analysis of the density", "program": "our DFT code", "known_error": "In our tests on over 100 crystals, our DFT code's and VASP's mean charges of an element differed by 0.01 e in the median, and by about 0.3 e at most, in perchlorates, where our DFT code's match a calculation with all the electrons."}, "notes": ["A Bader charge is not an oxidation state: in a salt it's usually smaller, and in an alloy it also counts how the atoms share the space.", "Our own script averages the atoms' charges, and gives any maximum of the density on a bond between two like atoms of a non-metal or metalloid to those atoms.", "Electrons between the atoms, as in an electride, count as an atom's unless the density has a maximum there.", "The values leave out spin–orbit coupling.", "The remaining notes are on the crystal's structure and ground state.", "r²SCAN puts grey tin, the reference for Sn, about 0.1 eV per atom too far below white tin, the metal (against the real difference in Mehl et al., arXiv:2010.07168). So a metal's formation energy can be about 0.1 eV too high for each Sn atom, as our fit to measured intermetallics also finds, with a wide scatter. That changes its energy above the hull only where elemental Sn is a competing phase."], "structure": {"cell": {"a": 10.545, "c": 5.104}, "sites": [["Nb", "16k", 0.0724, 0.2113, 0], ["Mo", "4b", 0, 0.5, 0.25], ["Sn", "8h", 0.1651, 0.6651, 0], ["Si", "4a", 0, 0, 0.25]], "relaxed_in": "r²SCAN", "starting_structure": "a calculated one, made by putting other elements into a structure from the Materials Project or the Crystallography Open Database and relaxing it with the learned potential PET-OMat"}, "values": {"mean_charges_e": {"Nb": 0.72, "Mo": 0.0, "Sn": -0.87, "Si": -1.13}, "mean_basin_volumes_Å3": {"Nb": 16.1, "Mo": 17.9, "Sn": 21.6, "Si": 16.5}}, "ground_state": {"method": "r²SCAN", "program": "our DFT code", "energy_above_hull_meV_per_atom": 42, "magnetic_order": "none"}, "run_times": {"this_property": ["Our DFT code, r²SCAN single point with Bader charges (16 atoms, 320 k-points): 53 s on 4 vCPUs (Intel Xeon)."]}}